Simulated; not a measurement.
{"formula": "Cd2GeSiP4", "space_group": "I-4", "property": "electronic permittivity and Born charges", "method": {"name": "HSE06 perturbation theory, with the ions held, on the structure from r²SCAN", "program": "dft", "known_error": "In our tests of HSE06 on 19 crystals without moments, the electronic permittivity was typically 2% from the measured one, and at worst 35% too low."}, "notes": ["The indices and the reflectance, at normal incidence, hold well below the gap and above the vibrations, and the polarisability is by Clausius and Mossotti's relation. A single permittivity is a mean over directions, and the single index and the reflectance follow from the mean electronic permittivity. The principal indices are listed lowest first, and the birefringence is their spread.", "Tensors have x along a and y in the plane of a and b, and a Born tensor is that of the atom at its site's listed position, with a row for each direction of the field. An element's sites are numbered in the structure's order.", "The structure's stability wasn't tested in HSE06.", "The remaining notes are on the crystal's structure and ground state.", "The gap in r²SCAN is typically 20 to 30% too narrow, by our tests."], "values": {"electronic_permittivity": 9.43, "refractive_index": 3.07, "principal_refractive_indices": [3.06, 3.077, 3.077], "birefringence": 0.017, "reflectance_below_the_gap": 0.259, "electronic_polarisability_Å3_per_formula_unit": 30.8, "electronic_permittivity_tensor": [[9.47, 0, 0], [0, 9.47, 0], [0, 0, 9.36]], "born_charges_e": [{"site": "Cd1", "mean": 2.02, "tensor": [[2.15, 0.01, 0], [-0.01, 2.15, 0], [0, 0, 1.76]]}, {"site": "Cd2", "mean": 2.0, "tensor": [[2.19, -0.02, 0], [0.02, 2.19, 0], [0, 0, 1.61]]}, {"site": "Ge", "mean": 2.32, "tensor": [[2.24, -0.09, 0], [0.09, 2.24, 0], [0, 0, 2.49]]}, {"site": "Si", "mean": 2.24, "tensor": [[2.19, 0.32, 0], [-0.32, 2.19, 0], [0, 0, 2.34]]}, {"site": "P", "mean": -2.15, "tensor": [[-2.14, 0.05, 0.17], [0.16, -2.25, -0.26], [0.2, -0.11, -2.05]]}]}, "structure": {"cell": {"a": 5.73, "c": 10.643}, "sites": [["Cd", "2a", 0, 0, 0], ["Cd", "2c", 0, 0.5, 0.25], ["Ge", "2b", 0, 0, 0.5], ["Si", "2d", 0, 0.5, 0.75], ["P", "8g", 0.2101, 0.256, 0.628]], "relaxed_in": "r²SCAN", "starting_structure": "a calculated one from the Open Quantum Materials Database"}, "ground_state": {"method": "r²SCAN", "program": "dft", "energy_above_hull_meV_per_atom": 0, "magnetic_order": "none"}, "notes_on_the_results": {"notes": ["The field's k-mesh was a little too coarse. So the response is corrected by two thirds of the change that r²SCAN shows from that mesh to a converged one, since HSE06's electronic permittivity changed by about that share in our tests. Uncorrected, its mean is 9.25."]}, "run_times": {"this_property": ["HSE06 single point (8 atoms, 3×3×3 k-mesh): 22 s on 16 vCPUs (AMD EPYC).", "HSE06 DFPT permittivity and Born charges with their ground state, 2 runs (8 atoms): 2.3 min (3×3×3 k-mesh) and 9.7 min (5×5×5 k-mesh) on 16 vCPUs (AMD EPYC).", "r²SCAN DFPT permittivity and Born charges with their ground state, 2 runs (8 atoms, 5×5×5 k-mesh): 38 s and 56 s (6×6×6 k-mesh for the field's response in a reduced basis) on 16 vCPUs (AMD EPYC).", "Together these used 3.7 vCPU-hours."]}}